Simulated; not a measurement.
{"fragment": "SiH4", "formula": "SiH4", "covered_by": "acac*, 3 in the cell, or 1.9 a nm²", "abbreviations": {"acac": "acetylacetonate, C5H7O2"}, "face": "Ir(111)", "about": "Part of a network of reactions for the thermal atomic layer deposition of Ir on itself. The slab was cut from the crystal at rev-vdW-DF2's lattice (a = 3.859 Å), and is 11.1 Å thick, with its lowest 67% of atoms held. In rev-vdW-DF2's tests of this slab with Cl, CO and an adatom, a finer k-mesh than the energies' moved an energy of adsorption by up to 0.02 eV (1.0%), a wider cell (where the site was the same) by 0.05 eV (2.3%), and more held layers by 0.06 eV (2.9%), where the percentages are of those energies' mean size.", "method": "Plane-wave PAW DFT in our DFT code. rev-vdW-DF2 made the structures and vibrations, from starts that learned potentials proposed, and r²SCAN+rVV10, optB88-vdW and RPBE are single points on those structures. optB88-vdW is close kin to rev-vdW-DF2, so their agreement shows little. RPBE has no dispersion, so it binds large fragments too weakly, to the slab and to each other. A star marks what is adsorbed. Energies are electronic, with no zero-point energy unless they say so. PET-MAD ran with D3 dispersion. The slab is Ir150, with its lowest 100 atoms held, in a cell of 1.61 nm² by 32.5 Å, with a dipole correction. Its k-mesh is 2×2 shifted for structures and 3×3 shifted for energies, which are extrapolated from a Gaussian smearing of 0.2 eV. Each energy had a search for lower electronic states. rev-vdW-DF2's also tested for a magnet, and the other methods have spin only where it found one. In a bond or a structure the slab's atoms are marked (s) and the layer's (l), and z is from the slab's highest atom under the layer alone. Atoms count as bonded within 1.22 times the sum of their covalent radii plus 0.1 Å, and hollows of different stacking aren't told apart. Wavenumbers are with the slab held still, so by the reduced mass the stretch of a bond to one of its atoms is too low, by up to about half where that atom is much the lighter. The layer is held still too, so the stretch of a heavy atom's bond to one of its light atoms can be several times too low. The layer's copies are spectators, and whatever the equation names is added to them. Every structure has that same count, which stay whole on the slab but are arranged anew, and its energy is taken against the layer alone, as its own search arranged it, which needn't be the lowest way. What is added can squeeze the spectators into the rest of a small cell, which can cost more than on a wide face at this coverage. Only a metal atom that is added, bare or in a complex, may bond to spectators, and not if one of its ligands is their like. Any other bond to one counts as another species, and so as another step. Whether such a layer would form, or last at a process's temperature, isn't tested here.", "the_layer_alone_in_rev-vdW-DF2": {"copies_by_their_bonds": {"C to 1 Ir (×2); O to 1 Ir (×2)": 3}}, "known_errors": ["Against 9 binding energies of H, O and small molecules on Ru, Rh and Ir, derived from measurements, the mean absolute error was 0.33 eV (29% of the mean size) in rev-vdW-DF2, 0.49 (43%) in r²SCAN+rVV10, 0.33 (29%) in optB88-vdW and 0.29 (25%) in RPBE. In rev-vdW-DF2, all of them were too strong. RPBE's error is mostly that of NH₃ and two alkanes, which it binds too weakly or not at all. In rev-vdW-DF2, 7 differences between them of over 0.2 eV (0.61 on average) were 25% off, and 100% had the right sign. So rev-vdW-DF2 missed our pass mark (0.2 eV and 25%, with differences under 50% off and 85% right in sign). Trends between faces are barely tested. No measured case had a halogen, a precursor or a large ligand, or was on Mo or a compound.", "That check is of clean faces. Among spectators only two values were checked, water's binding among O on Ru and CO's barrier to burning among O on Rh (with 0.44 of a layer, against the measured 0.5), and the mean absolute error was 0.18 eV (20% of the mean size) in rev-vdW-DF2, 0.33 (37%) in r²SCAN+rVV10, 0.18 (21%) in optB88-vdW and 0.27 (30%) in RPBE. These are too few for a pass.", "A lower arrangement may exist. A fragment that is no step's reactant has seldom had such a start.", "Of 161 random states and tops on covered faces, a search twice as long from another seed found one lower by over 0.1 eV for 29 (18%), by 1.12 eV at most, and only a higher one for 25. It found one for 1 of the 2 that had none.", "In 14 random cases with no spin in the narrower cells, VASP's r²SCAN+rVV10 gave the saddles' heights over their two ends within 0.008 eV of this program's on average (1.0% of their mean size), and 0.04 eV at worst."], "search": "The learned potential PET-MAD relaxed 56 starts, and then 32 changes to the lowest. The starts brought the free molecule down onto the layer or into a hole in it, so a lower form may lie behind a barrier. Some were set aside, as it broke up (49 starts). Another learned potential relaxed the lowest again. DFT relaxed 4 of the proposed structures.", "reaction": "SiH4(g) → SiH4*", "its_energy_eV": {"covered": {"rev-vdW-DF2": -0.2, "r²SCAN+rVV10": -0.22, "optB88-vdW": -0.28, "RPBE": 0.16, "range": "0.44 eV, 205% of their mean size (0.08 eV without RPBE)", "signs": "differ, but only by RPBE's"}}, "in_rev-vdW-DF2": {"bonded": "it lies clear of the slab", "bonds_to_the_slab_Å": "none, and the nearest contact is 4.23 Å", "own_bonds_Å": {"Si1–H2": 1.49, "Si1–H3": 1.49, "Si1–H4": 1.49, "Si1–H5": 1.49}, "bader_charge_e": 0.0, "bader_charges_e": {"Si1": 2.61, "H2": -0.66, "H3": -0.63, "H4": -0.65, "H5": -0.67}, "work_function_eV": {"the_layer_alone": 4.07, "with_it": 4.15}, "wavenumbers_cm-1": "45 53 66 106 133 175 878 886 895 947 954 2153 2162 2171 2197", "to_the_nearest_spectators_Å": ["Si1–H(l) 3.15", "Si1–H(l) 3.17", "Si1–H(l) 3.53"], "structure_Å": "Si1 0.00 0.00 5.26; H2 -0.28 1.22 6.07; H3 0.62 0.37 3.96; H4 -1.27 -0.74 5.04; H5 0.93 -0.87 6.04; H(l) 0.38 -1.59 2.57; H(l) -1.71 2.37 4.03; H(l) 2.54 2.30 4.41"}, "notes": ["On the clean face it relaxed to SiH* + 3 H*.", "Some of the clean face's values are from a cell of another width."], "doubts": ["Some of these results are doubtful; see the notes after them."], "notes_on_the_results": {"doubts": ["In rev-vdW-DF2 2 of 4 starts of SiH4* didn't stay as they were. The lowest of those became SiH2* + 2 H*, 2.11 eV below the given state, which may be short-lived.", "On PET-MAD 49 of 56 starts of SiH4* broke up, so it may split where it reaches the slab, as most of those starts put it in a ready hole in the layer. Its state is only the lowest that stayed whole."]}, "run_times": ["a search for a fragment's layers with the learned potential PET-MAD (276 atoms): 7,503 s on 16 vCPUs (AMD EPYC).", "anneals by molecular dynamics, and relaxations with a learned potential, and not DFT (192 atoms): 112 s on one shared H100.", "relaxations with a learned potential, and not DFT, 2 runs (192 to 197 atoms): 3 to 6 s each on one shared H100.", "rev-vdW-DF2 relaxation of a slab in our DFT code, 8 runs (192 to 197 atoms): 478 to 6,099 s each on 16 vCPUs (AMD EPYC, Intel Xeon).", "a run of our DFT code that needed more memory, 2 runs (192 to 197 atoms): 279 to 608 s each on 16 vCPUs (AMD EPYC, Intel Xeon).", "rev-vdW-DF2 single point on a slab in our DFT code, with a search for lower electronic states, 2 runs (192 to 197 atoms): 841 to 1,552 s each on 32 vCPUs (AMD EPYC, Intel Xeon).", "a search for a fragment's poses with the learned potential PET-MAD (155 atoms): 454 s on 16 vCPUs (AMD EPYC).", "a search for a fragment's poses among spectators with the learned potential PET-MAD (197 atoms): 1,492 s on 16 vCPUs (Intel Xeon).", "r²SCAN+rVV10 single point on a slab in our DFT code, with a search for lower electronic states, 2 runs (192 to 197 atoms): 761 to 1,247 s each on 16 vCPUs (AMD EPYC).", "optB88-vdW single point on a slab in our DFT code, with a search for lower electronic states, 2 runs (192 to 197 atoms): 290 to 463 s each on 16 vCPUs (AMD EPYC).", "RPBE single point on a slab in our DFT code, with a search for lower electronic states, 2 runs (192 to 197 atoms): 187 to 214 s each on 16 vCPUs (AMD EPYC).", "rev-vdW-DF2 single point on a slab in our DFT code, with a search for lower electronic states (192 atoms): 154 s on 16 vCPUs (AMD EPYC).", "rev-vdW-DF2 force constants of an adsorbate by finite differences in our DFT code (197 atoms): 5,023 s on 16 vCPUs (Intel Xeon)."]}